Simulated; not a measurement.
{"material": "Mo₂B on GaAs(001)", "family": "metallic compounds on III–V and II–VI semiconductors", "design": {"semiconductor": "GaAs", "face": "(001)", "contact": "Mo2B"}, "name": "Mo₂B on GaAs(001)", "semiconductor": "GaAs", "semiconductor_face": "(001)", "contact": "Mo2B", "contact_structure": "relaxed from COD 1511240", "contact_space_group": "I4/mcm", "spin": "none, so any magnetic order is left out", "terminating_element": null, "segregated_element": null, "method": "Periodic cells of alternating semiconductor and contact, each with two interfaces and its own orientation of the contact, which takes the strain. The learned potential PET-MAD chose each cell's endings and arrangement. Our DFT code then relaxed all but the semiconductor's middle in r²SCAN (PAW, 480 eV). A barrier joins r²SCAN's Fermi level to the bulk's HSE06 band edges through the electrostatic potential in that middle, with spin–orbit coupling in the valence edge. It and the interface energy are means of the cell's two interfaces. The interface energy is against the bulk semiconductor and the strained contact, whose strain energy is the learned potential's, at the chemical potentials given, and against the pure element for any added atoms. A relaxation has settled once its forces are under 0.12 eV/Å and the next step promises under 0.03 eV, or once they are under 0.35 eV/Å and two steps have gained under 0.03 eV.", "check_against_measurements": {"summary": "This method failed its comparison with measurements on such contacts. Against 47 published barriers of cleanly laid contacts on III–V crystals, nearly all pure metals and two on an antimony-covered face, it was 0.30 eV off (root mean square), and 0.19 eV too low on average. The difference between two contacts on one crystal was 0.22 eV off, which is worse than the 0.17 eV of predicting none, though the difference between two semiconductors under one metal did beat that. These compounds, the ordered alloys and interface energies are unchecked. So these values are this method's, and aren't known to be a real contact's.", "properties": {}}, "notes": ["arsenic's chemical potential is against its layers as r²SCAN relaxed them, which lie much further apart than in grey arsenic", "every interface is clean and at 0 K; the search lets the outer 3 to 4 Å of each crystal mix, which for a reactive metal can take up most or all of the contact, as that may be only 11 Å thick", "the search is short and can miss the lowest arrangement, and the barriers have no image lowering or band bending", "the k-mesh is shifted to leave out the zone's centre, so states at a band's very edge aren't sampled; a negative barrier means that the Fermi level lies in the band, and its size is rough", "VASP supplied the band edges' small steps from the k-mesh to the true extrema, and the spin–orbit shift"], "caution": "Some of these results are doubtful; see the notes after them.", "electron_barrier_eV": 0.51, "hole_barrier_eV": 0.71, "hse06_band_gap_eV": 1.23, "interface_energy_J_per_m2": 1.6, "values_are": "means over the cells", "cells_without_a_result": 0, "barrier_standard_error_eV": 0.13, "barrier_standard_error_is": "from these cells' scatter", "chemical_potentials_against_the_elements_eV": {"Ga": -0.45, "As": -0.45, "Mo": -0.25, "B": -0.49}, "cells": [{"contact_face": "(001)", "contact_strains_percent": [2.4, 2.4], "area_angstrom2": 64.3, "formula": "As36B20Ga32Mo48", "electron_barrier_eV": 0.27, "hole_barrier_eV": 0.96, "interface_energy_J_per_m2": 1.23, "k_mesh": [4, 4, 1], "largest_force_eV_per_angstrom": 0.114, "relaxation_settled": true, "thickest_mixed_layer_angstrom": 0.0, "contact_atoms": 68, "contact_atoms_over_3.6_angstrom_from_the_semiconductors": 44, "structure_from_the_learned_potential": {"lattice_angstrom": [[8.019, 0.0, 0.0], [0.0, 8.019, 0.0], [-0.008, 0.018, 37.686]], "species": ["Mo", "Mo", "Mo", "Mo", "Mo", "Mo", "Mo", "Mo", "B", "B", "B", "B", "Mo", "Mo", "Mo", "Mo", "Mo", "Mo", "Mo", "Mo", "As", "As", "As", "As", "Ga", "Ga", "Ga", "Ga", "As", "As", "As", "As", "Ga", "Ga", "Ga", "Ga", "As", "As", "As", "As", "Ga", "Ga", "Ga", "Ga", "As", "As", "As", "As", "Ga", "Ga", "Ga", "Ga", "As", "As", "As", "As", "Ga", "Ga", "Ga", "Ga", "As", "As", "As", "As", "Ga", "Ga", "Ga", "Ga", "As", "As", "As", "As", "Ga", "Ga", "Ga", "Ga", "As", "As", "As", "As", "Ga", "Ga", "Ga", "Ga", "As", "As", "As", "As", "Mo", "Mo", "Mo", "Mo", "Mo", "Mo", "Mo", "Mo", "B", "B", "B", "B", "Mo", "Mo", "Mo", "Mo", "Mo", "Mo", "Mo", "Mo", "B", "B", "B", "B", "Mo", "Mo", "Mo", "Mo", "Mo", "Mo", "Mo", "Mo", "B", "B", "B", "B", "Mo", "Mo", "Mo", "Mo", "Mo", "Mo", "Mo", "Mo", "B", "B", "B", "B"], "cartesian_positions_angstrom": [[2.009, 1.338, -15.324], [6.018, 5.348, -15.324], [2.011, 6.655, -15.324], [6.02, 2.646, -15.324], [0.656, 3.995, -15.317], [3.363, 3.998, -15.318], [7.373, 8.007, -15.318], [4.666, 8.005, -15.317], [0.005, 6.001, -14.292], [4.014, 1.991, -14.292], [0.006, 1.991, -14.286], [4.015, 6.0, -14.286], [6.02, 1.42, -13.032], [2.011, 5.43, -13.032], [7.466, 3.996, -13.032], [3.457, 8.005, -13.032], [0.564, 8.006, -13.032], [4.574, 3.996, -13.032], [6.02, 6.571, -13.026], [2.01, 2.561, -13.026], [4.01, 6.0, -11.396], [8.02, 1.99, -11.396], [0.005, 5.997, -11.396], [4.015, 1.988, -11.396], [2.007, 2.012, -9.914], [6.017, 6.022, -9.914], [2.009, 5.997, -9.911], [6.019, 1.988, -9.911], [6.016, 4.005, -8.535], [2.006, 8.014, -8.534], [2.006, 4.004, -8.501], [6.016, 8.013, -8.502], [4.013, 4.008, -7.09], [4.008, -0.002, -7.09], [8.017, 4.008, -7.09], [0.003, -0.002, -7.09], [4.01, 6.012, -5.683], [4.01, 2.003, -5.683], [8.02, 6.012, -5.683], [8.02, 2.003, -5.683], [6.015, 2.005, -4.253], [6.015, 6.015, -4.253], [2.005, 2.005, -4.253], [2.005, 6.015, -4.253], [6.015, 4.01, -2.835], [6.015, 0.0, -2.835], [2.005, 4.01, -2.835], [2.005, 0.0, -2.835], [0.0, 0.0, -1.418], [0.0, 4.01, -1.418], [4.01, 0.0, -1.418], [4.01, 4.01, -1.418], [0.0, 2.005, 0.0], [0.0, 6.015, 0.0], [4.01, 2.005, 0.0], [4.01, 6.015, 0.0], [2.005, 6.015, 1.418], [2.005, 2.005, 1.418], [6.015, 6.015, 1.418], [6.015, 2.005, 1.418], [2.005, 0.0, 2.835], [2.005, 4.01, 2.835], [6.015, 0.0, 2.835], [6.015, 4.01, 2.835], [4.01, 4.01, 4.253], [4.01, 0.0, 4.253], [8.019, 4.01, 4.253], [8.019, 0.0, 4.253], [4.009, 6.014, 5.682], [4.009, 2.005, 5.683], [8.018, 6.015, 5.682], [8.019, 2.004, 5.683], [2.004, 6.021, 7.09], [6.014, 6.015, 7.091], [2.003, 2.005, 7.092], [6.014, 2.012, 7.092], [2.001, 4.013, 8.501], [6.01, 8.021, 8.502], [6.016, 4.012, 8.536], [2.007, 8.02, 8.536], [3.994, 4.011, 9.905], [8.004, 8.02, 9.905], [0.013, 4.011, 9.918], [4.023, 8.02, 9.919], [4.009, 6.01, 11.4], [-0.0, 2.0, 11.4], [8.014, 6.02, 11.4], [4.004, 2.011, 11.4], [4.576, 0.004, 13.03], [0.566, 4.013, 13.03], [7.438, 0.004, 13.036], [2.002, 6.567, 13.037], [3.428, 4.014, 13.036], [6.012, 2.558, 13.037], [2.002, 1.447, 13.038], [6.012, 5.456, 13.038], [4.007, 2.005, 14.288], [-0.003, 6.014, 14.288], [4.009, 6.015, 14.292], [-0.001, 2.006, 14.292], [2.003, 2.657, 15.318], [6.013, 6.667, 15.318], [2.001, 5.366, 15.32], [6.011, 1.356, 15.32], [3.355, 0.002, 15.325], [0.649, 0.001, 15.324], [4.659, 4.011, 15.324], [7.364, 4.012, 15.325], [-0.002, 2.006, 16.431], [4.007, 6.016, 16.431], [-0.002, 6.017, 16.439], [4.008, 2.007, 16.439], [4.647, 0.0, 17.675], [0.637, 4.01, 17.675], [6.013, 5.376, 17.675], [2.003, 1.366, 17.675], [7.376, 0.004, 17.675], [3.367, 4.013, 17.675], [6.015, 2.649, 17.677], [2.005, 6.658, 17.677], [-0.002, 6.017, 18.837], [4.008, 2.007, 18.836], [-0.0, 2.007, 18.847], [4.009, 6.017, 18.847], [4.647, 4.011, 20.012], [0.638, 0.001, 20.012], [6.012, 1.368, 20.013], [2.003, 5.378, 20.013], [7.376, 4.014, 20.014], [3.366, 0.005, 20.014], [6.015, 6.657, 20.014], [2.005, 2.647, 20.014], [-0.002, 2.008, 21.245], [4.007, 6.018, 21.245], [-0.002, 6.018, 21.256], [4.008, 2.008, 21.256]]}, "structure_relaxed_in_r2scan": {"lattice_angstrom": [[8.019, 0.0, 0.0], [0.0, 8.019, 0.0], [-0.004, 0.01, 37.721]], "species": ["Mo", "Mo", "Mo", "Mo", "Mo", "Mo", "Mo", "Mo", "B", "B", "B", "B", "Mo", "Mo", "Mo", "Mo", "Mo", "Mo", "Mo", "Mo", "As", "As", "As", "As", "Ga", "Ga", "Ga", "Ga", "As", "As", "As", "As", "Ga", "Ga", "Ga", "Ga", "As", "As", "As", "As", "Ga", "Ga", "Ga", "Ga", "As", "As", "As", "As", "Ga", "Ga", "Ga", "Ga", "As", "As", "As", "As", "Ga", "Ga", "Ga", "Ga", "As", "As", "As", "As", "Ga", "Ga", "Ga", "Ga", "As", "As", "As", "As", "Ga", "Ga", "Ga", "Ga", "As", "As", "As", "As", "Ga", "Ga", "Ga", "Ga", "As", "As", "As", "As", "Mo", "Mo", "Mo", "Mo", "Mo", "Mo", "Mo", "Mo", "B", "B", "B", "B", "Mo", "Mo", "Mo", "Mo", "Mo", "Mo", "Mo", "Mo", "B", "B", "B", "B", "Mo", "Mo", "Mo", "Mo", "Mo", "Mo", "Mo", "Mo", "B", "B", "B", "B", "Mo", "Mo", "Mo", "Mo", "Mo", "Mo", "Mo", "Mo", "B", "B", "B", "B"], "cartesian_positions_angstrom": [[1.972, 1.346, -15.347], [5.982, 5.356, -15.347], [2.041, 6.652, -15.347], [6.051, 2.643, -15.347], [0.648, 3.963, -15.345], [3.366, 4.036, -15.345], [7.375, 8.046, -15.345], [4.658, 7.972, -15.345], [0.002, 6.004, -14.381], [4.011, 1.994, -14.381], [0.002, 1.995, -14.229], [4.012, 6.004, -14.229], [6.012, 1.418, -13.077], [2.002, 5.427, -13.077], [7.47, 4.006, -13.07], [3.46, 8.016, -13.07], [0.553, 8.002, -13.07], [4.563, 3.992, -13.07], [6.021, 6.581, -13.075], [2.011, 2.572, -13.075], [4.01, 6.005, -11.408], [8.019, 1.995, -11.408], [0.003, 6.004, -11.4], [4.013, 1.995, -11.4], [2.004, 2.014, -9.922], [6.014, 6.023, -9.922], [2.009, 6.0, -9.918], [6.018, 1.99, -9.917], [6.015, 4.008, -8.525], [2.006, 8.017, -8.527], [2.006, 4.006, -8.501], [6.015, 8.015, -8.5], [4.013, 4.008, -7.095], [4.006, -0.003, -7.095], [8.017, 4.006, -7.095], [0.005, -0.001, -7.095], [4.01, 6.013, -5.672], [4.01, 2.003, -5.674], [8.02, 6.013, -5.674], [8.019, 2.003, -5.672], [6.015, 2.005, -4.253], [6.015, 6.015, -4.253], [2.005, 2.005, -4.253], [2.005, 6.015, -4.253], [6.015, 4.01, -2.835], [6.015, 0.0, -2.835], [2.005, 4.01, -2.835], [2.005, 0.0, -2.835], [0.0, 0.0, -1.418], [0.0, 4.01, -1.418], [4.01, 0.0, -1.418], [4.01, 4.01, -1.418], [0.0, 2.005, 0.0], [0.0, 6.015, 0.0], [4.01, 2.005, 0.0], [4.01, 6.015, 0.0], [2.005, 6.015, 1.418], [2.005, 2.005, 1.418], [6.015, 6.015, 1.418], [6.015, 2.005, 1.418], [2.005, 0.0, 2.835], [2.005, 4.01, 2.835], [6.015, 0.0, 2.835], [6.015, 4.01, 2.835], [4.01, 4.01, 4.253], [4.01, 0.0, 4.253], [8.019, 4.01, 4.253], [8.019, 0.0, 4.253], [4.009, 6.014, 5.673], [4.009, 2.005, 5.672], [8.02, 6.015, 5.671], [8.02, 2.005, 5.673], [2.004, 6.019, 7.094], [6.016, 6.011, 7.092], [2.006, 2.001, 7.093], [6.014, 2.009, 7.092], [2.004, 4.01, 8.497], [6.014, 8.02, 8.496], [6.016, 4.01, 8.521], [2.006, 8.02, 8.523], [3.999, 4.007, 9.912], [8.008, 8.017, 9.912], [0.012, 4.012, 9.916], [4.023, 8.022, 9.916], [4.008, 6.013, 11.393], [-0.002, 2.003, 11.393], [8.017, 6.016, 11.402], [4.008, 2.006, 11.402], [4.585, -0.004, 13.067], [0.575, 4.005, 13.067], [7.439, 0.005, 13.069], [2.01, 6.566, 13.062], [3.43, 4.014, 13.069], [6.02, 2.556, 13.062], [1.996, 1.453, 13.062], [6.006, 5.463, 13.063], [4.008, 2.005, 14.222], [-0.002, 6.014, 14.222], [4.008, 6.015, 14.373], [-0.002, 2.005, 14.373], [2.04, 2.651, 15.336], [6.05, 6.661, 15.336], [1.966, 5.369, 15.336], [5.976, 1.359, 15.336], [3.36, 0.035, 15.338], [0.646, -0.034, 15.338], [4.656, 3.976, 15.338], [7.37, 4.044, 15.338], [-0.002, 2.005, 16.343], [4.008, 6.015, 16.343], [-0.002, 6.015, 16.666], [4.008, 2.005, 16.666], [4.656, -0.067, 17.685], [0.646, 3.942, 17.685], [5.943, 5.367, 17.688], [1.934, 1.357, 17.688], [7.369, 0.067, 17.685], [3.359, 4.077, 17.685], [6.081, 2.653, 17.689], [2.071, 6.663, 17.689], [-0.002, 6.014, 18.651], [4.007, 2.005, 18.651], [-0.002, 2.005, 19.059], [4.007, 6.014, 19.059], [4.655, 3.94, 20.023], [0.646, -0.07, 20.023], [5.944, 1.357, 20.025], [1.934, 5.367, 20.025], [7.369, 4.079, 20.023], [3.36, 0.069, 20.023], [6.08, 6.662, 20.026], [2.07, 2.653, 20.026], [-0.002, 2.005, 21.044], [4.007, 6.014, 21.044], [-0.002, 6.015, 21.37], [4.007, 2.005, 21.37]]}}, {"contact_face": "(110)", "contact_strains_percent": [2.4, 1.3], "area_angstrom2": 96.5, "formula": "As54B30Ga48Mo69", "electron_barrier_eV": 0.68, "hole_barrier_eV": 0.54, "interface_energy_J_per_m2": 1.64, "k_mesh": [4, 2, 1], "largest_force_eV_per_angstrom": 0.039, "relaxation_settled": true, "thickest_mixed_layer_angstrom": 0.0, "contact_atoms": 99, "contact_atoms_over_3.6_angstrom_from_the_semiconductors": 65, "structure_from_the_learned_potential": {"lattice_angstrom": [[-8.019, 0.0, 0.0], [-4.01, -12.029, 0.0], [-0.455, 5.167, 37.062]], "species": ["Mo", "Mo", "Mo", "Mo", "Mo", "B", "B", "B", "B", "B", "B", "B", "B", "B", "B", "Mo", "Mo", "Mo", "Mo", "Mo", "Mo", "Mo", "Mo", "Mo", "As", "Mo", "Mo", "Mo", "Mo", "Mo", "As", "As", "As", "As", "As", "Ga", "Ga", "Ga", "Ga", "Ga", "Ga", "As", "As", "As", "As", "As", "As", "Ga", "Ga", "Ga", "Ga", "Ga", "Ga", "As", "As", "As", "As", "As", "As", "Ga", "Ga", "Ga", "Ga", "Ga", "Ga", "As", "As", "As", "As", "As", "As", "Ga", "Ga", "Ga", "Ga", "Ga", "Ga", "As", "As", "As", "As", "As", "As", "Ga", "Ga", "Ga", "Ga", "Ga", "Ga", "As", "As", "As", "As", "As", "As", "Ga", "Ga", "Ga", "Ga", "Ga", "Ga", "As", "As", "As", "As", "As", "As", "Ga", "Ga", "Ga", "Ga", "Ga", "Ga", "As", "As", "As", "As", "As", "As", "Ga", "Ga", "Ga", "Ga", "Ga", "Ga", "As", "As", "As", "As", "As", "As", "Mo", "Mo", "Mo", "Mo", "Mo", "Mo", "Mo", "Mo", "Mo", "Mo", "Mo", "Mo", "Mo", "Mo", "Mo", "B", "B", "B", "B", "B", "B", "B", "B", "B", "B", "Mo", "Mo", "Mo", "Mo", "Mo", "Mo", "Mo", "Mo", "Mo", "Mo", "Mo", "Mo", "Mo", "Mo", "Mo", "Mo", "Mo", "Mo", "Mo", "Mo", "B", "B", "B", "B", "B", "B", "B", "B", "B", "B", "Mo", "Mo", "Mo", "Mo", "Mo", "Mo", "Mo", "Mo", "Mo", "Mo", "Mo", "Mo", "Mo", "Mo", "Mo"], "cartesian_positions_angstrom": [[-3.961, -7.969, -15.129], [-7.981, -5.564, -15.126], [-7.967, -10.38, -15.119], [-7.954, -0.737, -15.114], [-3.958, -3.171, -15.115], [-10.048, -9.433, -14.579], [-10.056, -6.5, -14.574], [-2.031, -1.736, -14.524], [-6.04, -2.172, -14.523], [-2.031, -4.57, -14.522], [-6.029, -11.804, -14.493], [-10.035, -11.36, -14.501], [-6.044, -4.157, -14.496], [-6.068, -7.005, -14.487], [-6.057, -8.94, -14.482], [-8.118, -3.168, -13.909], [-4.089, -10.371, -13.905], [-4.106, -5.569, -13.902], [-4.104, -0.733, -13.886], [-8.194, -7.97, -13.876], [-2.675, -3.146, -12.715], [-6.673, -0.774, -12.707], [-6.586, -10.365, -12.647], [-6.621, -5.607, -12.645], [-2.749, -7.937, -12.566], [-5.332, -7.955, -12.583], [-5.4, -3.118, -12.56], [-1.364, -0.83, -12.555], [-9.498, -5.617, -12.547], [-9.484, -10.245, -12.526], [-8.021, -3.553, -11.417], [-4.036, -0.298, -11.4], [-7.753, -8.296, -11.385], [-3.978, -10.888, -11.39], [-3.971, -5.044, -11.374], [-1.986, -2.053, -10.097], [-5.973, -1.996, -10.084], [-6.093, -5.991, -10.048], [-6.047, -10.092, -9.992], [-9.879, -5.969, -9.969], [-9.928, -10.062, -9.933], [-5.929, -8.031, -8.57], [-10.051, -8.009, -8.545], [-6.016, -3.994, -8.519], [-2.013, -0.063, -8.517], [-6.038, -0.046, -8.495], [-2.021, -3.984, -8.488], [-7.993, -8.024, -7.153], [-8.013, -3.986, -7.092], [-4.015, -0.034, -7.089], [-4.031, -4.004, -7.091], [-0.022, -0.016, -7.087], [-3.994, -8.014, -7.075], [-8.015, -6.024, -5.7], [-8.02, -2.005, -5.655], [-4.009, -6.009, -5.669], [-4.012, -2.015, -5.656], [-8.017, -10.024, -5.701], [-4.009, -10.031, -5.676], [-6.015, -10.024, -4.253], [-6.015, -6.015, -4.253], [-10.024, -10.024, -4.253], [-10.024, -6.015, -4.253], [-2.005, -2.005, -4.253], [-6.015, -2.005, -4.253], [-6.015, -8.019, -2.835], [-6.015, -4.01, -2.835], [-10.024, -8.019, -2.835], [-2.005, -4.01, -2.835], [-2.005, 0.0, -2.835], [-6.015, 0.0, -2.835], [-4.01, -12.029, -1.418], [-4.01, -8.019, -1.418], [-8.019, -12.029, -1.418], [-8.019, -8.019, -1.418], [-8.019, -4.01, -1.418], [-4.01, -4.01, -1.418], [-4.01, -10.024, 0.0], [-4.01, -6.015, 0.0], [-8.019, -10.024, 0.0], [-8.019, -6.015, 0.0], [-8.019, -2.005, 0.0], [-4.01, -2.005, 0.0], [-6.015, -2.005, 1.418], [-10.024, -10.024, 1.418], [-2.005, -2.005, 1.418], [-6.015, -10.024, 1.418], [-6.015, -6.015, 1.418], [-2.005, -6.015, 1.418], [-10.024, -12.029, 2.835], [-10.024, -8.019, 2.835], [-6.015, -12.029, 2.835], [-6.015, -8.019, 2.835], [-6.015, -4.01, 2.835], [-2.005, -4.01, 2.835], [-4.01, -4.01, 4.253], [-8.019, -12.029, 4.253], [-8.019, -4.01, 4.253], [-4.01, -12.029, 4.253], [-4.01, -8.019, 4.253], [-8.019, -8.019, 4.253], [-4.021, -2.034, 5.655], [-8.089, -10.025, 5.63], [-7.975, -2.02, 5.708], [-3.996, -10.025, 5.703], [-3.965, -6.0, 5.708], [-8.03, -5.986, 5.655], [-6.09, -10.021, 6.984], [-2.021, -2.076, 7.047], [-6.029, -5.937, 7.046], [-10.003, -10.023, 7.173], [-1.944, -5.909, 7.174], [-5.953, -2.103, 7.175], [-2.187, -0.022, 8.337], [-6.193, -7.993, 8.338], [-5.939, -0.071, 8.586], [-9.945, -7.944, 8.583], [-5.898, -4.106, 8.662], [-1.888, -3.909, 8.664], [-4.139, -8.047, 9.545], [-4.144, -11.995, 9.546], [-3.936, -0.106, 10.156], [-7.945, -7.917, 10.154], [-7.848, -3.765, 10.209], [-3.84, -4.257, 10.206], [-4.415, -10.021, 10.846], [-4.769, -6.964, 11.65], [-0.756, -1.049, 11.654], [-4.706, -2.372, 11.653], [-8.715, -5.658, 11.65], [-8.514, -10.027, 11.682], [-3.161, -0.391, 12.78], [-7.169, -7.623, 12.779], [-7.169, -2.792, 12.81], [-3.16, -5.218, 12.808], [-11.044, -10.025, 12.879], [-5.856, -10.022, 12.936], [-5.911, -5.145, 13.024], [-1.899, -2.867, 13.027], [-9.875, -7.654, 13.047], [-5.864, -0.365, 13.051], [-4.428, -7.651, 14.117], [-0.418, -0.367, 14.122], [-4.443, -2.835, 14.167], [-8.452, -5.183, 14.164], [-8.432, -10.024, 14.224], [-2.511, -1.374, 14.767], [-6.519, -6.639, 14.765], [-6.508, -11.457, 14.769], [-6.509, -8.586, 14.768], [-6.534, -1.822, 14.797], [-2.524, -6.193, 14.795], [-6.546, -3.745, 14.808], [-2.534, -4.27, 14.807], [-10.515, -9.039, 14.848], [-10.517, -11.007, 14.851], [-4.591, -10.021, 15.384], [-4.619, -5.226, 15.384], [-8.629, -2.79, 15.387], [-4.591, -0.409, 15.394], [-8.6, -7.606, 15.392], [-7.166, -5.204, 16.657], [-3.154, -7.618, 16.66], [-7.142, -10.022, 16.641], [-7.166, -0.399, 16.665], [-3.156, -2.812, 16.656], [-5.874, -2.801, 16.811], [-1.866, -5.214, 16.811], [-5.865, -7.612, 16.794], [-9.87, -10.023, 16.838], [-1.859, -0.402, 16.796], [-4.441, -5.208, 18.057], [-8.438, -7.613, 18.059], [-4.429, -10.022, 18.061], [-4.436, -0.4, 18.06], [-8.448, -2.806, 18.06], [-10.518, -11.456, 18.678], [-2.498, -1.827, 18.668], [-6.51, -4.221, 18.675], [-2.493, -6.642, 18.667], [-6.503, -9.032, 18.662], [-6.511, -1.386, 18.678], [-2.5, -3.782, 18.673], [-6.508, -6.189, 18.67], [-10.517, -8.59, 18.672], [-6.502, -11.001, 18.662], [-0.566, -0.403, 19.289], [-4.575, -2.804, 19.292], [-8.58, -5.206, 19.291], [-4.573, -7.614, 19.281], [-8.578, -10.02, 19.279], [-7.158, -2.806, 20.556], [-3.133, -5.224, 20.518], [-7.134, -7.612, 20.533], [-11.146, -10.024, 20.53], [-3.141, -0.385, 20.516], [-5.865, -0.402, 20.692], [-1.865, -2.803, 20.706], [-5.86, -5.207, 20.688], [-9.859, -7.619, 20.68], [-5.854, -10.013, 20.674]]}, "structure_relaxed_in_r2scan": {"lattice_angstrom": [[-8.019, 0.0, 0.0], [-4.01, -12.029, 0.0], [-0.506, 5.195, 37.019]], "species": ["Mo", "Mo", "Mo", "Mo", "Mo", "B", "B", "B", "B", "B", "B", "B", "B", "B", "B", "Mo", "Mo", "Mo", "Mo", "Mo", "Mo", "Mo", "Mo", "Mo", "As", "Mo", "Mo", "Mo", "Mo", "Mo", "As", "As", "As", "As", "As", "Ga", "Ga", "Ga", "Ga", "Ga", "Ga", "As", "As", "As", "As", "As", "As", "Ga", "Ga", "Ga", "Ga", "Ga", "Ga", "As", "As", "As", "As", "As", "As", "Ga", "Ga", "Ga", "Ga", "Ga", "Ga", "As", "As", "As", "As", "As", "As", "Ga", "Ga", "Ga", "Ga", "Ga", "Ga", "As", "As", "As", "As", "As", "As", "Ga", "Ga", "Ga", "Ga", "Ga", "Ga", "As", "As", "As", "As", "As", "As", "Ga", "Ga", "Ga", "Ga", "Ga", "Ga", "As", "As", "As", "As", "As", "As", "Ga", "Ga", "Ga", "Ga", "Ga", "Ga", "As", "As", "As", "As", "As", "As", "Ga", "Ga", "Ga", "Ga", "Ga", "Ga", "As", "As", "As", "As", "As", "As", "Mo", "Mo", "Mo", "Mo", "Mo", "Mo", "Mo", "Mo", "Mo", "Mo", "Mo", "Mo", "Mo", "Mo", "Mo", "B", "B", "B", "B", "B", "B", "B", "B", "B", "B", "Mo", "Mo", "Mo", "Mo", "Mo", "Mo", "Mo", "Mo", "Mo", "Mo", "Mo", "Mo", "Mo", "Mo", "Mo", "Mo", "Mo", "Mo", "Mo", "Mo", "B", "B", "B", "B", "B", "B", "B", "B", "B", "B", "Mo", "Mo", "Mo", "Mo", "Mo", "Mo", "Mo", "Mo", "Mo", "Mo", "Mo", "Mo", "Mo", "Mo", "Mo"], "cartesian_positions_angstrom": [[-3.937, -7.995, -15.105], [-7.954, -5.562, -15.132], [-7.949, -10.431, -15.136], [-7.922, -0.777, -15.097], [-3.915, -3.181, -15.092], [-10.005, -9.472, -14.593], [-10.007, -6.52, -14.582], [-2.004, -1.739, -14.515], [-6.017, -2.224, -14.52], [-1.986, -4.63, -14.476], [-6.017, -11.828, -14.499], [-10.005, -11.358, -14.476], [-6.016, -4.161, -14.504], [-6.028, -7.045, -14.511], [-6.029, -8.948, -14.508], [-8.092, -3.204, -13.851], [-4.068, -10.385, -13.86], [-4.071, -5.599, -13.86], [-4.088, -0.753, -13.844], [-8.15, -7.992, -13.984], [-2.591, -3.158, -12.724], [-6.603, -0.794, -12.727], [-6.578, -10.327, -12.698], [-6.587, -5.654, -12.701], [-2.901, -7.987, -12.298], [-5.393, -7.986, -12.531], [-5.387, -3.149, -12.55], [-1.374, -0.808, -12.555], [-9.509, -5.835, -12.477], [-9.524, -10.141, -12.48], [-8.049, -3.859, -11.366], [-4.06, -0.068, -11.361], [-7.894, -7.978, -11.482], [-3.888, -11.007, -11.338], [-3.877, -4.971, -11.334], [-2.041, -2.074, -10.136], [-6.045, -1.94, -10.136], [-5.971, -5.967, -10.063], [-5.995, -10.061, -10.057], [-9.931, -5.997, -9.876], [-9.935, -10.028, -9.876], [-5.954, -8.014, -8.584], [-10.067, -8.013, -8.466], [-6.002, -3.953, -8.555], [-1.993, -0.056, -8.563], [-6.034, -0.048, -8.483], [-2.018, -3.958, -8.474], [-7.984, -8.016, -7.123], [-7.997, -3.972, -7.099], [-3.99, -0.038, -7.107], [-4.035, -4.002, -7.083], [-0.028, -0.009, -7.087], [-4.042, -8.019, -7.047], [-8.012, -6.006, -5.694], [-8.02, -1.998, -5.655], [-4.016, -6.005, -5.662], [-4.011, -2.01, -5.656], [-8.012, -10.032, -5.699], [-4.016, -10.034, -5.664], [-6.015, -10.024, -4.253], [-6.015, -6.015, -4.253], [-10.024, -10.024, -4.253], [-10.024, -6.015, -4.253], [-2.005, -2.005, -4.253], [-6.015, -2.005, -4.253], [-6.015, -8.019, -2.835], [-6.015, -4.01, -2.835], [-10.024, -8.019, -2.835], [-2.005, -4.01, -2.835], [-2.005, 0.0, -2.835], [-6.015, 0.0, -2.835], [-4.01, -12.029, -1.418], [-4.01, -8.019, -1.418], [-8.019, -12.029, -1.418], [-8.019, -8.019, -1.418], [-8.019, -4.01, -1.418], [-4.01, -4.01, -1.418], [-4.01, -10.024, 0.0], [-4.01, -6.015, 0.0], [-8.019, -10.024, 0.0], [-8.019, -6.015, 0.0], [-8.019, -2.005, 0.0], [-4.01, -2.005, 0.0], [-6.015, -2.005, 1.418], [-10.024, -10.024, 1.418], [-2.005, -2.005, 1.418], [-6.015, -10.024, 1.418], [-6.015, -6.015, 1.418], [-2.005, -6.015, 1.418], [-10.024, -12.029, 2.835], [-10.024, -8.019, 2.835], [-6.015, -12.029, 2.835], [-6.015, -8.019, 2.835], [-6.015, -4.01, 2.835], [-2.005, -4.01, 2.835], [-4.01, -4.01, 4.253], [-8.019, -12.029, 4.253], [-8.019, -4.01, 4.253], [-4.01, -12.029, 4.253], [-4.01, -8.019, 4.253], [-8.019, -8.019, 4.253], [-4.022, -2.033, 5.656], [-8.092, -10.024, 5.632], [-7.962, -2.019, 5.706], [-3.979, -10.025, 5.691], [-3.95, -6.0, 5.706], [-8.03, -5.987, 5.657], [-6.072, -10.026, 6.953], [-2.01, -2.096, 7.03], [-6.017, -5.921, 7.032], [-10.005, -10.025, 7.184], [-1.935, -5.912, 7.19], [-5.946, -2.108, 7.189], [-2.158, -0.025, 8.292], [-6.156, -7.996, 8.29], [-5.922, -0.066, 8.6], [-9.924, -7.955, 8.601], [-5.844, -4.111, 8.676], [-1.834, -3.906, 8.673], [-4.126, -8.033, 9.568], [-4.136, -12.024, 9.564], [-3.872, -0.07, 10.115], [-7.866, -7.944, 10.11], [-7.784, -3.822, 10.254], [-3.769, -4.198, 10.255], [-4.508, -10.03, 10.833], [-4.851, -6.93, 11.633], [-0.836, -1.098, 11.634], [-4.795, -2.26, 11.619], [-8.798, -5.771, 11.611], [-8.617, -10.019, 11.682], [-3.224, -0.314, 12.757], [-7.232, -7.698, 12.75], [-7.198, -2.801, 12.796], [-3.183, -5.231, 12.794], [-11.108, -10.023, 12.873], [-5.891, -10.021, 12.951], [-5.972, -5.135, 13.004], [-1.969, -2.888, 13.005], [-9.911, -7.695, 13.059], [-5.901, -0.332, 13.063], [-4.482, -7.648, 14.11], [-0.472, -0.37, 14.11], [-4.478, -2.835, 14.142], [-8.494, -5.187, 14.135], [-8.487, -10.022, 14.247], [-2.548, -1.365, 14.746], [-6.563, -6.65, 14.746], [-6.538, -11.453, 14.781], [-6.543, -8.589, 14.778], [-6.571, -1.818, 14.797], [-2.556, -6.201, 14.795], [-6.581, -3.74, 14.797], [-2.572, -4.28, 14.789], [-10.573, -9.052, 14.861], [-10.566, -10.989, 14.86], [-4.653, -10.022, 15.39], [-4.675, -5.227, 15.356], [-8.684, -2.791, 15.356], [-4.615, -0.418, 15.393], [-8.623, -7.6, 15.398], [-7.192, -5.208, 16.619], [-3.194, -7.618, 16.632], [-7.182, -10.02, 16.638], [-7.206, -0.4, 16.63], [-3.185, -2.804, 16.613], [-5.919, -2.793, 16.787], [-1.914, -5.211, 16.784], [-5.914, -7.608, 16.789], [-9.92, -10.02, 16.848], [-1.905, -0.404, 16.79], [-4.471, -5.199, 18.04], [-8.478, -7.614, 18.053], [-4.467, -10.02, 18.055], [-4.474, -0.398, 18.055], [-8.478, -2.813, 18.035], [-10.548, -11.461, 18.662], [-2.541, -1.822, 18.638], [-6.54, -4.238, 18.643], [-2.528, -6.642, 18.642], [-6.543, -9.035, 18.647], [-6.543, -1.375, 18.649], [-2.535, -3.784, 18.644], [-6.543, -6.182, 18.646], [-10.548, -8.581, 18.657], [-6.539, -10.993, 18.65], [-0.587, -0.407, 19.25], [-4.61, -2.801, 19.271], [-8.607, -5.201, 19.254], [-4.605, -7.618, 19.25], [-8.616, -10.006, 19.272], [-7.155, -2.81, 20.486], [-3.161, -5.234, 20.483], [-7.153, -7.603, 20.507], [-11.167, -10.03, 20.505], [-3.16, -0.368, 20.488], [-5.878, -0.406, 20.683], [-1.912, -2.8, 20.661], [-5.88, -5.205, 20.679], [-9.901, -7.61, 20.665], [-5.887, -10.015, 20.666]]}}, {"contact_face": "(211)", "contact_strains_percent": [-0.9, -2.2], "area_angstrom2": 64.3, "formula": "As37B22Ga32Mo48", "electron_barrier_eV": 0.59, "hole_barrier_eV": 0.64, "interface_energy_J_per_m2": 1.92, "rough_electron_barriers_at_the_semiconductors_upper_and_lower_faces_from_the_field_in_its_middle_eV": [0.45, 0.73], "k_mesh": [4, 4, 1], "largest_force_eV_per_angstrom": 0.091, "relaxation_settled": true, "thickest_mixed_layer_angstrom": 0.0, "contact_atoms": 70, "contact_atoms_over_3.6_angstrom_from_the_semiconductors": 46, "structure_from_the_learned_potential": {"lattice_angstrom": [[-8.019, 0.0, 0.0], [-4.01, -8.019, 0.0], [-1.322, -3.09, 37.733]], "species": ["Mo", "Mo", "Mo", "Mo", "Mo", "Mo", "B", "B", "B", "B", "Mo", "Mo", "Mo", "Mo", "Mo", "Mo", "Mo", "Mo", "B", "As", "As", "As", "As", "As", "Ga", "Ga", "Ga", "Ga", "As", "As", "As", "As", "Ga", "Ga", "Ga", "Ga", "As", "As", "As", "As", "Ga", "Ga", "Ga", "Ga", "As", "As", "As", "As", "Ga", "Ga", "Ga", "Ga", "As", "As", "As", "As", "Ga", "Ga", "Ga", "Ga", "As", "As", "As", "As", "Ga", "Ga", "Ga", "Ga", "As", "As", "As", "As", "Ga", "Ga", "Ga", "Ga", "As", "As", "As", "As", "Ga", "Ga", "Ga", "Ga", "As", "As", "As", "As", "B", "Mo", "Mo", "Mo", "Mo", "Mo", "Mo", "Mo", "Mo", "B", "B", "B", "B", "Mo", "Mo", "Mo", "Mo", "Mo", "Mo", "Mo", "Mo", "B", "B", "B", "B", "Mo", "Mo", "Mo", "Mo", "Mo", "Mo", "Mo", "Mo", "B", "B", "B", "B", "Mo", "Mo", "Mo", "Mo", "Mo", "Mo", "Mo", "Mo", "B", "B", "B", "B", "Mo", "Mo"], "cartesian_positions_angstrom": [[-6.427, -3.396, -15.648], [-4.434, -7.421, -15.637], [-9.802, -7.546, -15.576], [-3.752, -3.53, -15.559], [-9.065, -4.714, -15.256], [-3.092, -0.707, -15.151], [-5.281, -5.303, -15.029], [-7.303, -1.315, -14.942], [-7.019, -5.066, -14.19], [-0.988, -1.07, -14.117], [-3.169, -5.582, -13.853], [-5.242, -1.606, -13.788], [-5.796, -6.851, -13.418], [-7.84, -2.954, -13.349], [-2.494, -2.896, -13.345], [-8.638, -6.808, -13.3], [-5.224, -4.166, -13.028], [-7.335, -0.124, -12.977], [-9.313, -4.695, -12.964], [-3.212, -0.635, -12.406], [-7.358, -5.108, -11.814], [-4.215, -6.12, -11.464], [-4.296, -2.642, -11.266], [-7.94, -1.751, -11.113], [-9.857, -7.167, -10.958], [-1.97, -2.185, -9.803], [-6.05, -5.969, -9.791], [-6.1, -2.112, -9.573], [-9.992, -4.312, -8.676], [-2.123, -0.05, -8.561], [-9.97, -7.944, -8.56], [-5.984, -4.1, -8.271], [-4.045, -7.984, -7.174], [-8.148, -4.011, -7.083], [-3.828, -4.025, -7.091], [-8.04, -7.988, -7.042], [-3.998, -6.026, -5.676], [-8.032, -5.996, -5.64], [-8.025, -1.975, -5.711], [-4.002, -2.012, -5.678], [-6.015, -2.005, -4.253], [-2.005, -2.005, -4.253], [-6.015, -6.015, -4.253], [-10.024, -6.015, -4.253], [-6.015, 0.0, -2.835], [-2.005, 0.0, -2.835], [-6.015, -4.01, -2.835], [-2.005, -4.01, -2.835], [-4.01, -4.01, -1.418], [-8.019, -4.01, -1.418], [0.0, 0.0, -1.418], [-4.01, 0.0, -1.418], [-4.01, -2.005, 0.0], [-8.019, -2.005, 0.0], [-4.01, -6.015, 0.0], [-8.019, -6.015, 0.0], [-10.024, -6.015, 1.418], [-6.015, -6.015, 1.418], [-6.015, -2.005, 1.418], [-2.005, -2.005, 1.418], [-2.005, -4.01, 2.835], [-6.015, -4.01, 2.835], [-6.015, 0.0, 2.835], [-2.005, 0.0, 2.835], [-8.019, -8.019, 4.253], [-4.01, -8.019, 4.253], [-4.01, -4.01, 4.253], [-8.019, -4.01, 4.253], [-8.043, -6.031, 5.715], [-4.034, -6.014, 5.665], [-3.974, -1.987, 5.686], [-7.987, -2.008, 5.656], [-1.944, -1.936, 7.082], [-5.99, -1.942, 7.08], [-6.015, -6.102, 7.109], [-10.082, -6.051, 7.113], [-5.945, -4.042, 8.465], [-2.045, -3.947, 8.49], [-10.294, -8.025, 8.564], [-1.858, -0.027, 8.657], [-4.099, -0.096, 9.545], [-7.982, -3.798, 9.695], [-4.027, -3.926, 10.002], [-0.148, -0.075, 10.722], [-4.818, -1.821, 11.306], [-3.084, -5.806, 11.324], [-7.836, -6.762, 11.651], [-7.983, -3.223, 12.026], [-5.981, -7.243, 12.771], [-3.96, -3.79, 12.784], [-9.999, -7.809, 12.834], [-0.742, -1.058, 13.109], [-9.422, -5.073, 13.179], [-3.4, -0.952, 13.238], [-6.667, -5.084, 13.24], [-6.053, -2.355, 13.621], [-4.099, -6.319, 13.649], [-2.252, -2.864, 13.893], [-8.284, -6.879, 14.03], [-3.948, -2.624, 14.774], [-9.998, -6.644, 14.808], [-8.19, -3.22, 14.999], [-6.194, -7.217, 15.084], [-7.517, -0.394, 15.36], [-5.469, -4.381, 15.42], [-2.811, -4.527, 15.433], [-4.837, -0.53, 15.468], [-8.157, -5.651, 15.902], [-2.137, -1.662, 15.88], [-6.36, -2.267, 16.067], [-4.329, -6.281, 16.084], [-8.048, -1.998, 16.974], [-6.049, -5.988, 17.027], [-4.258, -2.596, 17.215], [-10.278, -6.605, 17.232], [-7.572, -7.747, 17.666], [-9.574, -3.739, 17.654], [-6.93, -3.888, 17.67], [-4.917, -7.906, 17.663], [-6.236, -1.054, 18.092], [-4.223, -5.058, 18.102], [-8.461, -5.639, 18.336], [-2.449, -1.637, 18.328], [-10.137, -5.379, 19.218], [-4.13, -1.376, 19.217], [-6.353, -5.96, 19.465], [-8.365, -1.955, 19.449], [-5.664, -3.121, 19.896], [-3.661, -7.125, 19.882], [-9.027, -7.282, 19.884], [-3.017, -3.279, 19.89], [-8.329, -4.417, 20.332], [-2.318, -0.411, 20.311], [-6.542, -1.02, 20.534], [-4.54, -5.012, 20.58], [-8.252, -0.729, 21.468], [-6.243, -4.74, 21.5], [-4.438, -1.367, 21.65], [-10.446, -5.345, 21.669]]}, "structure_relaxed_in_r2scan": {"lattice_angstrom": [[-8.019, 0.0, 0.0], [-4.01, -8.019, 0.0], [-1.308, -3.135, 37.769]], "species": ["Mo", "Mo", "Mo", "Mo", "Mo", "Mo", "B", "B", "B", "B", "Mo", "Mo", "Mo", "Mo", "Mo", "Mo", "Mo", "Mo", "B", "As", "As", "As", "As", "As", "Ga", "Ga", "Ga", "Ga", "As", "As", "As", "As", "Ga", "Ga", "Ga", "Ga", "As", "As", "As", "As", "Ga", "Ga", "Ga", "Ga", "As", "As", "As", "As", "Ga", "Ga", "Ga", "Ga", "As", "As", "As", "As", "Ga", "Ga", "Ga", "Ga", "As", "As", "As", "As", "Ga", "Ga", "Ga", "Ga", "As", "As", "As", "As", "Ga", "Ga", "Ga", "Ga", "As", "As", "As", "As", "Ga", "Ga", "Ga", "Ga", "As", "As", "As", "As", "B", "Mo", "Mo", "Mo", "Mo", "Mo", "Mo", "Mo", "Mo", "B", "B", "B", "B", "Mo", "Mo", "Mo", "Mo", "Mo", "Mo", "Mo", "Mo", "B", "B", "B", "B", "Mo", "Mo", "Mo", "Mo", "Mo", "Mo", "Mo", "Mo", "B", "B", "B", "B", "Mo", "Mo", "Mo", "Mo", "Mo", "Mo", "Mo", "Mo", "B", "B", "B", "B", "Mo", "Mo"], "cartesian_positions_angstrom": [[-6.398, -3.354, -15.675], [-4.421, -7.376, -15.64], [-9.797, -7.5, -15.592], [-3.741, -3.488, -15.575], [-9.063, -4.675, -15.266], [-3.079, -0.669, -15.13], [-5.281, -5.278, -15.054], [-7.295, -1.273, -14.954], [-6.991, -5.01, -14.235], [-0.967, -1.023, -14.138], [-3.157, -5.53, -13.829], [-5.233, -1.567, -13.834], [-5.815, -6.826, -13.416], [-7.841, -2.918, -13.371], [-2.486, -2.825, -13.406], [-8.715, -6.787, -13.26], [-5.233, -4.108, -13.068], [-7.349, -0.085, -12.97], [-9.296, -4.645, -12.976], [-3.282, -0.579, -12.351], [-7.346, -5.085, -11.837], [-4.26, -6.108, -11.452], [-4.198, -2.686, -11.232], [-7.93, -1.756, -11.109], [-9.919, -7.031, -10.877], [-1.957, -2.217, -9.832], [-6.061, -5.996, -9.774], [-6.069, -2.143, -9.622], [-9.978, -4.333, -8.66], [-2.117, -0.086, -8.545], [-9.975, -7.995, -8.549], [-5.99, -4.111, -8.266], [-4.038, -8.009, -7.168], [-8.144, -4.027, -7.074], [-3.832, -4.043, -7.095], [-8.038, -8.008, -7.041], [-4.0, -6.04, -5.674], [-8.028, -6.012, -5.636], [-8.026, -1.989, -5.696], [-4.002, -2.024, -5.672], [-6.015, -2.005, -4.253], [-2.005, -2.005, -4.253], [-6.015, -6.015, -4.253], [-10.024, -6.015, -4.253], [-6.015, 0.0, -2.835], [-2.005, 0.0, -2.835], [-6.015, -4.01, -2.835], [-2.005, -4.01, -2.835], [-4.01, -4.01, -1.418], [-8.019, -4.01, -1.418], [0.0, 0.0, -1.418], [-4.01, 0.0, -1.418], [-4.01, -2.005, 0.0], [-8.019, -2.005, 0.0], [-4.01, -6.015, 0.0], [-8.019, -6.015, 0.0], [-10.024, -6.015, 1.418], [-6.015, -6.015, 1.418], [-6.015, -2.005, 1.418], [-2.005, -2.005, 1.418], [-2.005, -4.01, 2.835], [-6.015, -4.01, 2.835], [-6.015, 0.0, 2.835], [-2.005, 0.0, 2.835], [-8.019, -8.019, 4.253], [-4.01, -8.019, 4.253], [-4.01, -4.01, 4.253], [-8.019, -4.01, 4.253], [-8.053, -6.028, 5.704], [-4.03, -6.014, 5.655], [-3.984, -1.986, 5.683], [-7.993, -2.007, 5.65], [-1.951, -1.939, 7.078], [-6.003, -1.931, 7.083], [-6.019, -6.102, 7.083], [-10.088, -6.054, 7.117], [-5.966, -4.041, 8.423], [-2.063, -3.951, 8.475], [-10.309, -8.021, 8.583], [-1.848, -0.013, 8.636], [-4.095, -0.085, 9.545], [-7.993, -3.832, 9.704], [-4.061, -3.934, 9.961], [-0.18, -0.082, 10.747], [-4.733, -1.835, 11.285], [-3.082, -5.762, 11.323], [-7.844, -6.758, 11.671], [-7.98, -3.227, 12.013], [-5.981, -7.244, 12.789], [-3.981, -3.787, 12.82], [-10.003, -7.789, 12.834], [-0.737, -1.086, 13.144], [-9.405, -5.046, 13.202], [-3.412, -0.947, 13.267], [-6.598, -5.055, 13.178], [-6.052, -2.338, 13.613], [-4.086, -6.322, 13.668], [-2.28, -2.876, 13.926], [-8.318, -6.896, 14.056], [-3.97, -2.61, 14.82], [-10.0, -6.632, 14.828], [-8.186, -3.22, 15.023], [-6.201, -7.22, 15.095], [-7.521, -0.409, 15.381], [-5.484, -4.396, 15.42], [-2.835, -4.524, 15.458], [-4.862, -0.527, 15.496], [-8.138, -5.677, 15.903], [-2.136, -1.688, 15.902], [-6.358, -2.28, 16.072], [-4.342, -6.303, 16.102], [-8.058, -1.989, 17.007], [-6.049, -5.984, 17.048], [-4.263, -2.584, 17.23], [-10.275, -6.596, 17.237], [-7.564, -7.763, 17.682], [-9.565, -3.761, 17.669], [-6.914, -3.878, 17.687], [-4.913, -7.908, 17.695], [-6.238, -1.064, 18.109], [-4.208, -5.069, 18.11], [-8.437, -5.652, 18.345], [-2.431, -1.647, 18.341], [-10.13, -5.384, 19.239], [-4.132, -1.376, 19.238], [-6.339, -5.94, 19.477], [-8.353, -1.958, 19.47], [-5.654, -3.135, 19.919], [-3.657, -7.13, 19.902], [-9.016, -7.285, 19.906], [-2.994, -3.268, 19.909], [-8.312, -4.44, 20.362], [-2.301, -0.428, 20.344], [-6.53, -1.028, 20.555], [-4.512, -5.014, 20.602], [-8.234, -0.722, 21.498], [-6.21, -4.73, 21.516], [-4.426, -1.358, 21.674], [-10.43, -5.319, 21.688]]}}], "notes_on_the_results": {"notes": ["in cells 1, 2 and 3 the two interfaces together are rich in the semiconductor's anions, as the search could choose among a face's endings and add atoms; a real contact with fewer to draw on could have another barrier", "the chemical potentials given are in the middle of the range that the two crystals allow; the search could add or remove atoms at those, as if from a reservoir, and the interface energy includes what that gained; had the two crystals been their only source, with pure elements left over, the same cells would give about 2.0 J/m², or less if those elements reacted in turn", "the calculated gap is 0.2 to 0.4 eV narrower than the measured one"]}, "run_times": ["structure search with the learned potential PET-MAD, 4 runs (136 to 201 atoms): 822 to 1,141 s each on 16 vCPUs (AMD EPYC).", "r²SCAN relaxation in our DFT code, 3 runs (136 to 201 atoms): 159 to 672 s each on 16 vCPUs (AMD EPYC).", "r²SCAN single point in our DFT code (136 atoms): 766 s on 16 vCPUs (AMD EPYC).", "r²SCAN single point in our DFT code (201 atoms): 220 s on 60 vCPUs (AMD EPYC).", "r²SCAN single point in our DFT code (139 atoms): 194 s on 16 vCPUs (AMD EPYC)."]}